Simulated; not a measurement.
{"formula": "InGa7O12", "space_group": "P-1", "property": "point defect", "of": {"defect": "Ga on In's site"}, "method": {"name": "DD-RSH-CAM supercell at one k-point, with the atoms held where r²SCAN left them after a search in PBEsol, and corrected for its size", "program": "VASP 6.6.1, with our DFT code for the band gap and the permittivities, and pydefect 0.10.1 for the correction", "known_error": "This sort of defect wasn't checked systematically, but donors' levels deeper than 0.1 eV were 0.4 eV from measured ones on average, and anion vacancies' 0.2 eV."}, "notes": ["Charges from +2 to −2 were calculated, in a supercell of 120 atoms whose images lie 9.9 Å apart. There, at one mean-value k-point, away from Γ, VASP relaxed 15 defect structures with PBEsol, and then, with r²SCAN, the best at each charge that the defect held. A relaxation stops, often at its first step in the second functional, once it is predicted to gain under 4 meV more in the first or 8 meV in the second, and that gain is counted. One that runs out of steps may have up to 50 meV left. The size correction (after Kumagai and Oba) uses a static permittivity of 9.9 to 12.3 by axis.", "An electron that might trap itself beside it wasn't sought. This Ga has no valence electron left to give once the defect's charge is 0, so at +2 the further holes are on the host's atoms, some of which may have formed a new bond. Only the nearest neighbours are listed, so longer bonds may be left out.", "In our tests on nine oxides of Zn, Cd or main-group metals, DD-RSH-CAM's gap was always wider than the measured one, by 0.7 eV on average. So this gap may be too wide, and levels may lie nearer one edge or both than is given.", "The remaining notes are on the crystal's structure and ground state.", "The gap in r²SCAN is typically 20 to 30% too narrow, by our tests."], "caution": "Some of these results are doubtful; see the notes after them.", "structure": {"cell": {"a": 7.648, "b": 7.747, "c": 8.508, "alpha": 72.23, "beta": 75.52, "gamma": 67.08}, "sites": [["In", "2i", 0.0227, 0.2895, 0.2882], ["Ga", "2i", 0.0923, 0.0959, 0.7071], ["Ga", "2i", 0.1645, 0.6662, 0.0469], ["Ga", "2i", 0.2274, 0.4593, 0.4589], ["Ga", "2i", 0.2801, 0.0402, 0.0355], ["Ga", "2i", 0.3498, 0.8414, 0.4509], ["Ga", "2i", 0.4175, 0.4071, 0.7948], ["Ga", "2i", 0.4774, 0.2107, 0.2099], ["O", "2i", 0.0352, 0.3173, 0.536], ["O", "2i", 0.0561, 0.2724, 0.0384], ["O", "2i", 0.1259, 0.8711, 0.1334], ["O", "2i", 0.1369, 0.8988, 0.6093], ["O", "2i", 0.2163, 0.4606, 0.6877], ["O", "2i", 0.2259, 0.4456, 0.2201], ["O", "2i", 0.3023, 0.0197, 0.8104], ["O", "2i", 0.3021, 0.0537, 0.2687], ["O", "2i", 0.3708, 0.6182, 0.8786], ["O", "2i", 0.3724, 0.6361, 0.3702], ["O", "2i", 0.4452, 0.2248, 0.4411], ["O", "2i", 0.4649, 0.1912, 0.973]], "relaxed_in": "r²SCAN", "starting_structure": "an ordered model of a disordered alloy, made by putting other elements into a structure from the Materials Project or the Crystallography Open Database and relaxing it with the learned potential PET-OMat"}, "values": {"host_band_gap_eV": 5.41, "stable_charges": null, "transition_levels": [{"charges": "+2/+1", "above_valence_band_eV": null, "below_conduction_band_eV": null}, {"charges": "+1/0", "above_valence_band_eV": null, "below_conduction_band_eV": null}]}, "ground_state": {"method": "r²SCAN", "program": "our DFT code", "energy_above_hull_meV_per_atom": 7, "magnetic_order": "none"}, "notes_on_the_results": {"notes": ["VASP then ran DD-RSH-CAM on three of the defect's structures and on the perfect cell, with the atoms held. Those are the states that were stable in r²SCAN or might become so, and the hybrid hasn't tested any other charge. The valence-band top is the perfect cell's highest level, moved by r²SCAN's step from its k-point to the true top, and the gap of 5.4 eV is DD-RSH-CAM's by our DFT code. DD-RSH-CAM's share of exact exchange falls from 100% at short range to 26% at long range, which is the inverse of the crystal's electronic permittivity, and is half way between at 0.3 Å.", "The study in r²SCAN has these doubts. A hole traps itself beside it by 0.64 eV, and in the perfect crystal by 0.78 eV, so the defect hardly binds it, and the energy and levels at a charge of +1 aren't counted. The hybrid ran only on its structures, so a level beside a charge of +1 isn't settled here either.", "As the Fermi level rises through the gap, the defect's charge seems to go from +2 to +1, then 0. (+2/+1) isn't settled, and came out 0.12 eV above the valence-band top and 5.29 eV below the conduction-band bottom. (+1/0) isn't settled, and came out 1.51 eV above the valence-band top and 3.91 eV below the conduction-band bottom. No negative state was found to be stable in the gap.", "Counting from the valence-band top, the study from r²SCAN's energies, in HSE06's gap of 3.9 eV, has (+1/0) at 0.64 eV. That puts (+1/0) 3.29 eV below HSE06's conduction-band bottom. That study's energy at a charge of +1 isn't plain r²SCAN's, whose self-interaction tends to spread a carrier. The trapped hole's energy is taken from its orbital, as calculated in the same structure without that carrier. Not all of that study's levels are settled.", "At a charge of 0, it has 6 O at 1.95 to 2.09 Å, where In had 6 O at 2.10 to 2.21 Å. At a charge of +1, with one unpaired electron and 85% of the atoms' spin on one O, it has 6 O at 1.94 to 2.10 Å, where In had 6 O at 2.10 to 2.21 Å. At a charge of +2, it has 6 O at 1.86 to 2.24 Å, where In had 6 O at 2.10 to 2.21 Å, and lies 0.3 Å off the site, and one O atom has moved 1.0 Å off its site.", "At a charge of +2, DD-RSH-CAM leaves a force of 1.7 eV/Å, net of any in the perfect cell, on an atom, so that state might gain up to some tenths of an eV by relaxing. With self-interaction taken out, the study in r²SCAN traps a hole 0.64 eV from the valence-band top, at a charge of +1. Methods can differ by half an eV or more on such a carrier, even on one structure.", "That near the valence-band top, and at so high a charge, (+2/+1) may not lie in the gap at all, given the error of the correction for the cell's size."]}, "run_times": {"this_property": ["Our DFT code, r²SCAN DFPT permittivity and Born charges with their ground state (40 atoms, 48 k-points, further k-points of its own for the field's response): 3.6 min on 16 vCPUs (AMD EPYC).", "Our DFT code, RPA@r²SCAN dielectric matrix at one q-point with its ground state (40 atoms, 1 k-point, 1,824 empty bands, 150 eV screening cutoff): 60 s on 16 vCPUs (AMD EPYC).", "Our DFT code, DD-RSH-CAM single point (40 atoms, 3×3×3 k-mesh): 4.1 min on 32 vCPUs (AMD EPYC).", "Our DFT code, r²SCAN single point (40 atoms, 3×3×3 k-mesh): 18 s on 4 vCPUs (Intel Xeon 6975P-C).", "Our DFT code, HSE06 single point (40 atoms, 3×3×3 k-mesh): 2.3 min on 32 vCPUs (AMD EPYC).", "Our DFT code, r²SCAN single point with band energies (40 atoms, 48 k-points, bands at 4 k-points): 41 s on 4 vCPUs (Intel Xeon 6975P-C).", "Our DFT code, r²SCAN DFPT Γ-point phonons, permittivity and Born charges with their ground state (40 atoms, 48 k-points, further k-points of its own for the field's response): 7.9 min on 16 vCPUs (AMD EPYC).", "pydefect, finite-size charge corrections, 22 runs: 2 to 8 s each on 4 vCPUs, summing to 65 s.", "Its runs, timed or not, include those on the perfect crystal, and the semilocal search for the defect's structures."]}}